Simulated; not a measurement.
{"formula": "Fe3SnC", "space_group": "Pm-3m", "property": "electric field gradients and quadrupole couplings", "method": {"name": "r²SCAN", "program": "dft", "known_error": "In our tests on 74 crystals, none a known magnet or with a U, 83 quadrupole couplings lay typically 10% from the measured ones, but small ones can be far off, and in four salts with nearly degenerate d orbitals Fe's Mössbauer splittings were mostly 1.6 to 3 times too large."}, "notes": ["The gradients are for atoms at rest. Vzz is the tensor's principal value of largest size.", "Spin–orbit coupling is left out, which can move the gradients at and beside Sn. In our tests it moved some heavy elements' by next to nothing, and Bi's in Bi₂Se₃ by over half.", "The gradients are those of the magnetic state, whose order, uneven filling of the orbitals or slight distortion can give a site a gradient or an asymmetry that the structure's symmetry forbids. Where it makes a site's atoms differ, the largest is given.", "The remaining notes are on the crystal's structure and ground state.", "r²SCAN puts the magnetic metals Cr, Fe and Co too low in energy beside many of their compounds, so one that has been made can seem unstable, most of all where that element is among its competing phases. r²SCAN puts grey tin, the reference for Sn, about 0.1 eV per atom too far below white tin, the metal (against the real difference in Mehl et al., arXiv:2010.07168). So a metal's formation energy can be about 0.1 eV too high for each Sn atom, as our fit to measured intermetallics also finds, with a wide scatter. That changes its energy above the hull only where elemental Sn is a competing phase.", "r²SCAN can give a metal moments that are too large, or that the real one lacks, and can choose the wrong order."], "caution": "Some of these results are doubtful; see the notes after them.", "structure": {"cell": {"a": 3.929}, "sites": [["Fe", "3c", 0, 0.5, 0.5], ["Sn", "1a", 0, 0, 0], ["C", "1b", 0.5, 0.5, 0.5]], "relaxed_in": "r²SCAN", "starting_structure": "a calculated one from the Materials Project"}, "values": {"sites": {"Fe": {"Vzz_1e21_V_per_m2": -7.19, "asymmetry": 0.34, "Vzz_axis": "along ⟨100⟩ (towards a neighbouring C)"}, "Sn": {"Vzz_1e21_V_per_m2": 3.4, "asymmetry": 0.0}, "C": {"Vzz_1e21_V_per_m2": 0.21, "asymmetry": 0.0}}}, "ground_state": {"method": "r²SCAN", "program": "dft", "energy_above_hull_meV_per_atom": 172, "magnetic_order": "antiferromagnetic"}, "notes_on_the_results": {"notes": ["By Löwdin's projections, Fe's d orbitals hold 6.79 electrons, and dxy + dx²−y² − (dxz + dyz)/2 − dz² is +0.17, with z along the axis of Vzz. These counts move charge from anions to cations, so they compare only between sites with like neighbours, and to about 0.03 electron. A positive imbalance makes Vzz more positive, but uneven p orbitals, which aren't counted, often outweigh it.", "At Sn and C, a coarser mesh of k-points may change the gradient by up to a quarter, or by 0.04 × 10²¹ V/m² where it is small.", "The remaining notes are on the crystal's structure and ground state.", "In its magnetic order, a distortion strains the crystal by up to 2.7%, which is averaged out in the structure that is given."]}, "run_times": {"this_property": ["r²SCAN single point with electric field gradients, 2 runs (10 atoms, spin-polarised): 39 s (12×12×12 k-mesh) and 82 s (15×15×15 k-mesh) on 16 vCPUs (AMD EPYC).", "r²SCAN single point (10 atoms, 9×9×9 k-mesh, spin-polarised): 26 s on 16 vCPUs (AMD EPYC).", "Together these used 39 vCPU-minutes."]}}